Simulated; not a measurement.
{"formula": "Sr(HF2)2", "space_group": "Fddd", "property": "band gap", "method": {"name": "HSE06, without phonons or spin–orbit coupling, but for the values that name the coupling", "program": "dft"}, "values": {"band_gap_eV": 9.78, "gap_type": "direct", "valence_top_at": "Γ", "conduction_bottom_at": "Γ", "least_direct_gap_eV": 9.78, "band_gap_with_spin_orbit_eV": 9.78}, "structure": {"origin_choice": 2, "cell": {"a": 5.701, "b": 10.721, "c": 11.278}, "sites": [["Sr", "8a", 0.125, 0.125, 0.125], ["H", "16g", 0.125, 0.125, 0.5022], ["F", "32h", 0.0299, 0.3083, 0.9964]], "relaxed_in": "r²SCAN", "starting_structure": "a calculated one, made by putting other elements into a structure from the Materials Project or the Crystallography Open Database and relaxing it with the learned potential PET-OMat"}, "ground_state": {"method": "r²SCAN", "program": "dft", "energy_above_hull_meV_per_atom": 0, "band_gap_eV": 8.32, "magnetic_order": "none"}, "notes_on_the_results": {"notes": ["Spin–orbit coupling doesn't change the gap in r²SCAN on this structure, and so is taken not to change HSE06's."], "on_the_method": {"known_error": "In our tests on 19 halides to which it gave over 6 eV, HSE06 was 2 eV narrower than the measured gap on average."}}, "run_times": {"this_property": ["HSE06 single point with band energies (14 atoms, 45 k-points, bands at 4 k-points): 9 s on 16 vCPUs (AMD EPYC).", "r²SCAN+SOC single point with band energies (14 atoms, 4×4×4 k-mesh, with a search for the band edges over many further k-points): 13 s on 16 vCPUs (Intel Xeon).", "Together these used 5.9 vCPU-minutes.", "Of these, the runs added for a study of the band edges with spin–orbit coupling (methods run: r²SCAN+SOC) used 3.5 vCPU-minutes.", "A calculation may also rest on runs that weren't added for it."]}}